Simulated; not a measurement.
{"formula": "Cs3La2BiSe6", "space_group": "C2/m", "property": "spin–orbit splittings at the band edges", "method": {"name": "r²SCAN with spin–orbit coupling", "program": "dft", "known_error": "In our tests on 11 semiconductors with no atom heavier than tellurium, r²SCAN's split-off energies were typically 5% under the measured ones (in Carrier and Wei, arXiv:cond-mat/0403409), while its gaps are usually too narrow, and its spin splittings have had only one test against measurement (Sakano et al., arXiv:1205.3005)."}, "notes": ["The bands, and so the gap, were made self-consistent with spin–orbit coupling, with no atom moved.", "The crystal has an inversion, which with time reversal keeps every level twofold, so no band's spins are split.", "Coordinates of k are in the reciprocal axes of the conventional cell.", "The remaining notes are on the crystal's structure and ground state.", "Without spin–orbit coupling, the gap in r²SCAN+rVV10 of a compound of Pb, Bi or Po can be far wider than the real one, as it is in PbTe and Bi₂Te₃.", "With spin–orbit coupling a gap in r²SCAN+rVV10 is usually too narrow, so it needn't be nearer the real one than the gap without."], "structure": {"cell": {"a": 7.632, "b": 13.22, "c": 8.704, "beta": 107}, "sites": [["Cs", "2a", 0, 0, 0], ["Cs", "4g", 0, 0.3331, 0], ["La", "4h", 0, 0.1667, 0.5], ["Bi", "2d", 0, 0.5, 0.5], ["Se", "4i", 0.2357, 0, 0.6939], ["Se", "8j", 0.2291, 0.3355, 0.6936]], "relaxed_in": "r²SCAN+rVV10", "starting_structure": "a calculated one from the Alexandria database"}, "values": {"r²SCAN_gap_without_the_coupling_eV": 2.73, "r²SCAN_gap_with_the_coupling_eV": 2.32, "valence_top_at": "near k = (0.17, 0.25, −0.17)", "conduction_bottom_at": "near k = (0, 0.67, 0.5)", "valence_spin_splitting_meV": 0, "valence_spin_splitting_coefficient_α_eV_Å": 0, "conduction_spin_splitting_meV": 0, "conduction_spin_splitting_coefficient_α_eV_Å": 0}, "ground_state": {"method": "r²SCAN+rVV10", "program": "dft", "energy_above_hull_meV_per_atom": 2, "magnetic_order": "none"}, "notes_on_the_results": {"notes": ["Without the coupling, neither edge is a threefold level that lies clear of the other bands, so no split-off energy is given."]}, "run_times": {"this_property": ["r²SCAN single point, 2 runs (12 atoms): 13 s (3×3×3 k-mesh) and 30 s (100 k-points) on 4 vCPUs (Intel Xeon).", "r²SCAN single point with band energies, 3 runs (12 atoms, 3×3×3 k-mesh): from 14 s (bands at 51 k-points) to 24 s (bands at 78 k-points) on 16 vCPUs (Intel Xeon), summing to 54 s.", "r²SCAN+SOC single point with band energies (12 atoms, 3×3×3 k-mesh, with a search for the band edges over many further k-points): 24 s on 16 vCPUs (Intel Xeon).", "Together these used 24 vCPU-minutes."]}}